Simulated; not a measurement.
{"formula": "Fr2BaAm2O7", "space_group": "I4/mmm", "property": "band gap", "method": {"name": "HSE06, without phonons or spin–orbit coupling", "program": "our DFT code", "known_error": "We have no test on such magnets, and in our tests on four magnetic dioxides of actinides HSE06 missed the measured gap by 0.3 eV on average."}, "notes": ["Whether the gap is direct is judged in the zone of the magnetic cell, which is twice as large as the crystal's primitive cell and folds its bands.", "With americium this gap may depend on the code: in our one test, of its diiodide, VASP's was 0.4 eV narrower than our DFT code's.", "Spin–orbit coupling, which is left out, splits a partly filled f shell, and may change this gap markedly.", "The remaining notes are on the crystal's structure and ground state.", "Nearly all the compounds of Am and Fr from which the hull is built are copies of like elements' compounds, so a missing competing phase is likelier than usual.", "A partly filled 5f shell has several states in r²SCAN, and a calculation can end in one that is up to 0.1 eV per atom above the lowest, with another gap and another ranking of the magnetic orders. In our tests against measurement, r²SCAN bound trivalent americium too weakly, by about 0.8 eV for each Am atom, and tetravalent by 0.4. So it can make americium divalent where it really isn't.", "The ground state's moments on americium are the spins alone, without the orbital moments that spin–orbit coupling brings. In trivalent americium, the usual kind, the orbital moment cancels the spin, so americium may really have no moment.", "r²SCAN puts the filled 5f levels of americium too high and the empty ones too low, so the real gap may be much wider than r²SCAN's, as it was by 1.5 to 2 eV in our tests of three dioxides.", "r²SCAN can choose the wrong magnetic order, or give one to a crystal that really has none."], "values": {"band_gap_eV": 2.76, "gap_type": "direct", "least_direct_gap_eV": 2.76, "band_gap_with_spin_orbit_eV": null}, "structure": {"cell": {"a": 4.365, "c": 24.132}, "sites": [["Fr", "4e", 0, 0, 0.1906], ["Ba", "2a", 0, 0, 0], ["Am", "4e", 0, 0, 0.4116], ["O", "2b", 0, 0, 0.5], ["O", "4e", 0, 0, 0.3303], ["O", "8g", 0, 0.5, 0.0817]], "relaxed_in": "r²SCAN", "starting_structure": "a guess, made by putting other elements into another crystal's structure, with its cell estimated from like compounds, by learned potentials and a fit to DFT's volumes"}, "ground_state": {"method": "r²SCAN", "program": "our DFT code", "energy_above_hull_meV_per_atom": 0, "band_gap_eV": 1.16, "band_gap_with_spin_orbit_eV": 0.91, "magnetic_order": "antiferromagnetic"}, "notes_on_the_results": {"notes": ["HSE06 with spin–orbit coupling isn't set up here for magnets. The change that the coupling makes in r²SCAN would leave a gap of 2.51 eV, but what it does to this partly filled shell there needn't hold in HSE06."]}, "run_times": {"this_property": ["Our DFT code, HSE06 single point with band energies, 2 runs (24 atoms, 15 k-points, spin-polarised): 5.5 min (bands at 1 k-point) and 11 min (bands at 3 k-points) on 32 vCPUs (Intel Xeon).", "Our DFT code, PBEsol+U single point, 2 runs (24 atoms, 9 k-points, spin-polarised): 36 to 38 s each on 4 vCPUs (Intel Xeon).", "Our DFT code, PBEsol+U search for the lowest filling of the orbitals (24 atoms, 9 k-points, spin-polarised, light settings): 28 s on 4 vCPUs (Intel Xeon).", "Our DFT code, HSE06 single point (24 atoms, 15 k-points, spin-polarised): 3.6 min on 32 vCPUs (Intel Xeon).", "Together these used 11 vCPU-hours."]}}